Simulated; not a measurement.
{"material": "amorphous Si₇₈C₁₃N₉ at 2.483 g/cm³", "nominal_atomic_percent": {"C": 13.0, "N": 9.0, "Si": 78.0}, "how_its_cells_were_made": "Learned potentials (NEPs) cooled 6 melts of about 100 atoms (starting temperature 3200 to 3700 K) at 7.1 to 30 K/ps, at the stated density. Of several coolings of each, the amorphous one of lowest energy was annealed by the learned potential PET-MAD. The amorphous ones were 6 from the NEP fitted to PBEsol. VASP, in r²SCAN+rVV10 without spin, then relaxed each glass's atoms at 0 K. Springs hindered gas molecules from forming while it was hot. The density is an input. So fast a quench leaves far more dangling bonds than a real film has, and the composition may really crystallise or unmix.", "cell": "Number 3 of 6. One cell's values scatter about the glass's.", "atoms_in_the_cell": {"C": 13, "N": 8, "Si": 76}, "structure": {"method": "A learned potential's quench, last relaxed in r²SCAN+rVV10 by our DFT code.", "cubic_cell_side_angstrom": 11.713, "positions_angstrom": {"C": [[8.11, 11.71, 3.7], [5.29, 1.41, 3.91], [10.52, 8.52, 6.18], [0.68, 8.99, 9.66], [0.57, 5.25, 5.04], [7.95, 3.11, 3.68], [6.89, 6.15, 7.97], [9.45, 1.55, 8.45], [5.58, 4.0, 5.8], [7.36, 1.48, 6.16], [9.65, 10.49, 8.54], [0.95, 10.75, 5.0], [3.78, 8.86, 9.37]], "N": [[9.78, 3.49, 6.15], [0.1, 11.25, 10.84], [7.78, 10.03, 6.21], [8.07, 5.5, 5.33], [0.26, 11.62, 8.1], [1.87, 8.73, 7.11], [9.92, 0.09, 5.92], [7.61, 3.72, 7.75]], "Si": [[1.79, 5.58, 9.18], [10.67, 2.62, 9.45], [11.53, 1.97, 3.64], [5.58, 4.04, 10.66], [2.01, 0.08, 8.22], [5.57, 9.06, 8.8], [8.39, 7.25, 8.29], [2.24, 0.28, 5.85], [2.67, 6.33, 11.46], [1.56, 10.42, 3.16], [4.12, 2.27, 2.67], [8.49, 0.05, 9.31], [2.38, 7.08, 6.85], [11.24, 4.32, 3.76], [6.51, 2.56, 4.8], [7.29, 4.63, 9.17], [11.12, 4.7, 6.55], [6.25, 8.21, 10.96], [3.23, 8.45, 3.14], [11.35, 7.33, 2.73], [4.99, 6.23, 11.08], [8.42, 11.7, 11.63], [10.5, 6.88, 7.27], [0.86, 9.71, 11.42], [9.39, 10.38, 3.29], [9.09, 4.2, 4.7], [6.33, 0.58, 0.72], [1.76, 4.48, 0.96], [5.45, 7.15, 7.25], [11.51, 1.23, 11.28], [8.63, 2.53, 7.13], [4.64, 6.42, 3.08], [9.22, 9.79, 1.07], [11.35, 10.5, 9.32], [3.23, 4.46, 2.84], [2.22, 9.5, 8.65], [5.74, 0.96, 7.02], [6.31, 11.69, 3.04], [3.84, 6.96, 9.14], [1.79, 2.14, 0.21], [11.28, 5.17, 1.64], [11.5, 9.38, 1.67], [9.8, 8.25, 4.39], [10.39, 0.21, 7.55], [8.15, 7.73, 0.54], [4.77, 0.09, 10.73], [7.83, 7.02, 4.49], [4.24, 9.53, 11.08], [9.68, 1.65, 0.93], [3.04, 1.56, 9.95], [1.21, 7.11, 4.47], [0.72, 3.62, 8.1], [2.73, 8.53, 0.77], [9.37, 4.55, 10.25], [6.61, 8.81, 5.59], [4.5, 0.16, 5.18], [4.51, 2.98, 7.09], [2.27, 4.46, 4.98], [11.7, 7.27, 9.32], [0.65, 9.02, 5.83], [8.19, 11.65, 5.54], [2.22, 2.61, 6.39], [5.82, 2.84, 0.98], [11.05, 11.62, 4.6], [9.55, 6.89, 10.35], [5.09, 9.85, 4.07], [7.46, 4.11, 2.13], [9.37, 3.99, 0.77], [4.49, 5.49, 5.3], [3.79, 3.74, 9.2], [7.04, 4.9, 6.61], [9.05, 1.61, 3.16], [9.05, 9.29, 7.24], [6.18, 11.37, 8.87], [6.97, 6.44, 2.36], [1.95, 1.12, 2.37]]}}, "density": {"method": "It's an input.", "g_per_cm3": 2.48}, "pressure": {"method": "The static pressure at that density, in r²SCAN+rVV10 by our DFT code.", "known_error": "It was within 1.5 GPa of VASP's in 19 films. It depends on the quench, and isn't a prediction of a deposited film's stress.", "gpa": -2.7}, "thermal_conductivity": {"method": "Calculated by the harmonic theory of Allen and Feldman, in r²SCAN+rVV10 without spin, by our plane-wave PAW DFT code. That relaxed the cell's atoms again at its volume, to 0.003 eV/Å, and found its force constants by perturbation theory, at 500 eV and the k-point (¼, ¼, ¼). They were interpolated to 4×4×4 wavevectors. The long-ranged forces of the Born charges are left out in this cell, where the filled and empty levels at that k-point, which may be a defect's, lie within 0.5 eV, and the levels there are smeared by 0.05 eV. A mode's diffusivity sums its couplings to the others by the heat flux, and we gave that sum's delta function a Gaussian's standard deviation of 1.3 meV, which is four spacings of the lower half of the modes. The modes have Bose–Einstein statistics, and the structure is frozen at every temperature. Anharmonicity, the long free paths of sound waves, any electrons' heat and a film's interfaces are left out.", "known_error": "It failed its check, and can read far too low. For 17 films of silicon nitride, silicon and carbon at room temperature, it gave a median 0.7 of the measured value, and 0.4 to 1.0 for eight in ten. It told them apart no better than one constant does. Hydrogenated silicon came out at a third of the measured value, and a bulk diamond-like carbon at under a tenth. Three carbon films read 0.8 to 1.5 at room temperature, and 0.4 to 0.9 at 100 K.", "cautions": ["Some of these results are doubtful; see the notes after them."], "at_300_k_w_per_m_k": 0.798, "along_x_y_and_z_at_300_k_w_per_m_k": [0.765, 0.877, 0.753], "by_temperature_w_per_m_k": {"100 K": 0.438, "150 K": 0.604, "200 K": 0.702, "250 K": 0.761, "300 K": 0.798, "400 K": 0.84, "500 K": 0.862, "600 K": 0.874}, "notes_on_the_results": {"cautions": ["In this cell, halving or doubling the Gaussian changes the value at 100 K by 13%."]}}, "run_times": ["r²SCAN+rVV10 relaxation, perturbation theory and Allen–Feldman sums in our DFT code (97 atoms): 539 s on 16 vCPUs (AMD EPYC)."]}